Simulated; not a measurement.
{"material": "amorphous SiO₂/largely crystalline HfO₂ with an oxide layer of Tl", "family": "dipole layers between amorphous silica and largely crystalline hafnia", "design": {"dopant": "Tl", "codopant": null, "share": 50}, "added_cations_1e14_per_cm2": {"Tl": 7.26}, "method": "Learned potentials made this structure. NEP89 quenched the two films, and PET-MAD relaxed them, and then, with every mass set to 25 u, melted the middle of the stack at 5000 K, held it at 3200 K for 4.5 ps, cooled it to 1400 K in 9 ps and then to 100 K, and relaxed it. r²SCAN at 500 eV (PAW, Γ point, dipole correction) then relaxed it for up to 12 steps, towards 0.12 eV/Å. Atoms tagged 0 stayed where the potentials put them, and those tagged 2 moved as one body. The undoped stacks' and crystalline oxides' values were calculated beforehand in the DFT code, with the same PAW files. A threshold shift is the vacuum step of a blank, which is the same stack with a layer of HfO₂, less this stack's.", "check_against_measurements": "This method missed its check: for six elements, differences between mean shifts were 0.32 V off, where 0.25 was allowed and predicting no change gives 0.44. That supports a large change's direction, and not its size. The other quantities are unchecked. No measured shift was compared for Tl.", "limits": "There is no silicon channel, gate metal or fixed charge, and the layer was put at the interface by hand. The potentials have no explicit long-range electrostatics. PET-MAD's energies favour large dipoles more than r²SCAN's do, so it probably exaggerates differences between layers. The slab's free faces can set its gap. The melt's height is fixed by an assumed volume for each oxide, which the added thickness mostly repeats.", "note": "This is one small glass. Its step scatters from glass to glass by 0.6 to 1.2 V, depending on the layer, so only the mean of many is a prediction. A state's shares are as the DFT code divides it among the atoms, and another division would give other shares.", "zero_of_the_shifts": "The blank only adds HfO₂ to HfO₂, which should shift nothing, yet its vacuum step lies 0.26 ± 0.05 V from that of the stack with no layer, for an unknown cause. So the zero of these shifts is unsure by about that much, and those from the blank were mostly more negative than the measured ones.", "threshold_shift_of_all_cells_V": {"mean": -1.111, "standard_error": 0.082, "cells": 122, "mean_from_the_stack_with_no_layer": -0.859}, "r2SCAN": {"vacuum_step_hafnia_less_silica_eV": -0.48, "slab_gap_eV": 3.297, "highest_filled_state_shares": {"Si": 0.01, "O": 0.73, "Hf": 0.03, "Tl": 0.24}, "lowest_empty_state_shares": {"Si": 0.02, "O": 0.34, "Hf": 0.06, "Tl": 0.58}, "threshold_shift_V": -1.125, "largest_force_left_eV_per_angstrom": 0.567, "dopants": {"Tl": {"effective_coordination_number": 3.27, "oxygen_bond_angstrom": 2.593, "share_of_its_oxygens_on_Si": 0.38, "share_of_its_oxygens_on_Hf": 0.75}}, "Si_O_Si_bridges": 45, "oxygens_on_one_Si": 6, "O_O_bonds": 0}, "structure_from_the_learned_potentials": {"cell_angstrom": [10.5, 10.5, 29.0], "elements": "Si Si O O Si O O Si O Si Si Si O O O O Si Si O O O O Si O O O O O Si O Si O O O O O Si O Si O Si O O O O O O O O O Si O Si Si Si Si O Si O O O O O Si Si O O O O O O Si O Hf O Hf O O O O O O O O O Hf O Hf Hf O O O O O O Hf Hf O Hf Hf O O O O O O Hf Hf O Hf Hf Hf O O Hf O Hf O O Hf O Hf O O Hf Hf O Hf O O O O O O Hf O O O O Hf O Hf O O Tl Tl Tl O Tl Tl O O Tl Tl Tl O", "tags": "011000010001101000101101010110100101011010111000000101110001111011010101222121111121211212211212111121122221112122212222222212112221112211221111111111111111", "positions_angstrom": [[4.136, 7.156, 6.279], [7.41, 10.215, 12.09], [7.522, 2.862, 11.082], [8.192, 3.64, 8.598], [0.783, 10.255, 5.931], [3.46, 0.611, 8.963], [5.888, 6.121, 8.498], [4.888, 5.98, 11.554], [10.328, 5.417, 7.876], [1.398, 2.364, 6.425], [1.23, 7.497, 5.85], [7.915, 5.975, 11.631], [8.464, 9.892, 10.875], [1.045, 3.868, 6.001], [2.516, 2.87, 9.973], [9.166, 0.664, 8.796], [3.33, 0.616, 7.356], [4.938, 7.411, 8.895], [6.43, 5.446, 11.344], [4.761, 0.127, 6.817], [5.482, 2.201, 12.686], [8.126, 6.059, 13.279], [5.347, 4.935, 7.476], [3.413, 0.887, 11.498], [4.253, 4.158, 8.385], [7.283, 9.086, 13.182], [7.31, 9.97, 7.032], [0.967, 6.43, 10.087], [9.176, 8.484, 10.525], [4.71, 5.647, 6.16], [8.628, 3.563, 10.147], [0.608, 2.029, 7.806], [0.932, 1.259, 5.296], [1.054, 0.699, 10.082], [3.703, 7.352, 7.838], [3.941, 4.764, 11.008], [5.804, 9.42, 7.1], [5.035, 2.429, 10.165], [9.624, 6.12, 14.112], [8.168, 1.87, 6.651], [10.452, 1.536, 9.206], [9.794, 10.191, 6.528], [7.883, 1.109, 12.876], [5.989, 0.092, 11.296], [2.429, 7.456, 12.138], [0.265, 6.257, 5.407], [1.03, 7.616, 7.48], [5.348, 8.243, 6.032], [2.071, 10.156, 6.95], [5.714, 8.797, 8.604], [7.937, 3.423, 7.024], [10.024, 2.743, 10.185], [8.584, 0.428, 7.274], [2.566, 1.248, 10.136], [3.965, 3.623, 9.866], [0.985, 7.165, 11.591], [6.418, 3.913, 6.847], [10.377, 4.962, 6.314], [2.784, 7.264, 5.422], [4.67, 7.23, 10.501], [0.06, 8.508, 11.387], [8.942, 4.987, 10.857], [7.342, 3.67, 13.679], [0.256, 6.779, 8.645], [5.001, 1.351, 11.385], [8.079, 7.429, 11.044], [2.973, 2.084, 6.726], [9.58, 7.893, 9.052], [0.846, 8.879, 5.08], [0.138, 6.382, 12.806], [8.918, 4.305, 6.069], [7.112, 2.518, 12.622], [3.608, 0.275, 23.856], [10.228, 7.273, 22.392], [6.094, 2.024, 22.092], [8.722, 5.411, 19.596], [6.091, 5.523, 22.1], [4.71, 7.292, 20.317], [5.142, 2.107, 18.186], [7.438, 0.464, 19.383], [4.661, 5.352, 18.065], [2.529, 6.903, 18.92], [0.842, 9.022, 22.1], [7.546, 5.4, 17.747], [0.84, 5.524, 22.106], [0.661, 7.505, 18.761], [9.792, 8.936, 18.182], [2.315, 2.024, 23.484], [5.944, 0.064, 17.913], [8.856, 3.772, 23.861], [8.817, 2.029, 21.897], [7.839, 7.264, 19.496], [9.934, 0.224, 20.23], [3.57, 2.03, 21.9], [4.568, 0.228, 20.199], [10.227, 3.773, 22.389], [3.724, 2.18, 19.734], [9.9, 1.794, 18.085], [6.303, 5.306, 14.458], [8.86, 2.069, 19.76], [6.092, 9.022, 22.097], [1.183, 10.064, 16.53], [9.951, 3.805, 20.239], [3.568, 9.021, 21.904], [3.606, 3.773, 23.859], [8.814, 5.522, 21.904], [2.314, 5.522, 23.489], [3.64, 8.9, 19.744], [7.267, 8.966, 17.676], [8.44, 9.189, 19.671], [2.313, 9.022, 23.488], [0.746, 0.247, 18.294], [8.856, 0.276, 23.851], [8.855, 7.273, 23.862], [7.563, 9.022, 23.485], [10.215, 7.136, 20.358], [10.231, 0.274, 22.384], [6.415, 3.772, 23.91], [3.565, 5.522, 21.902], [7.564, 2.024, 23.481], [3.605, 7.272, 23.857], [4.98, 0.274, 22.386], [6.417, 0.275, 23.91], [1.165, 3.772, 23.916], [3.692, 5.468, 19.762], [7.562, 5.522, 23.487], [4.969, 3.82, 20.253], [6.02, 4.025, 17.973], [1.168, 0.274, 23.91], [1.165, 7.275, 23.92], [6.414, 7.274, 23.913], [4.389, 9.305, 17.937], [4.877, 6.033, 13.19], [6.048, 0.54, 16.057], [4.977, 3.773, 22.385], [8.817, 9.019, 21.902], [2.31, 1.389, 18.61], [1.701, 9.257, 19.376], [0.843, 2.025, 22.097], [4.977, 7.271, 22.386], [5.846, 4.044, 15.916], [8.115, 7.198, 17.075], [7.564, 3.58, 19.352], [2.507, 3.864, 19.572], [4.213, 1.971, 15.523], [1.329, 3.963, 13.12], [5.553, 9.005, 14.632], [9.907, 6.105, 17.996], [9.689, 9.859, 15.079], [8.751, 2.821, 15.766], [10.055, 4.668, 14.622], [9.448, 7.208, 15.313], [1.214, 3.715, 17.565], [2.86, 8.223, 16.308], [2.371, 9.485, 13.251], [6.75, 6.822, 15.612]]}, "structure_after_r2SCAN": {"cell_angstrom": [10.5, 10.5, 29.0], "elements": "Si Si O O Si O O Si O Si Si Si O O O O Si Si O O O O Si O O O O O Si O Si O O O O O Si O Si O Si O O O O O O O O O Si O Si Si Si Si O Si O O O O O Si Si O O O O O O Si O Hf O Hf O O O O O O O O O Hf O Hf Hf O O O O O O Hf Hf O Hf Hf O O O O O O Hf Hf O Hf Hf Hf O O Hf O Hf O O Hf O Hf O O Hf Hf O Hf O O O O O O Hf O O O O Hf O Hf O O Tl Tl Tl O Tl Tl O O Tl Tl Tl O", "tags": "011000010001101000101101010110100101011010111000000101110001111011010101222121111121211212211212111121122221112122212222222212112221112211221111111111111111", "positions_angstrom": [[4.136, 7.156, 6.279], [7.274, 10.099, 11.893], [7.532, 2.73, 10.943], [8.192, 3.64, 8.598], [0.783, 10.255, 5.931], [3.46, 0.611, 8.963], [5.888, 6.121, 8.498], [4.792, 5.909, 11.498], [10.328, 5.417, 7.876], [1.398, 2.364, 6.425], [1.23, 7.497, 5.85], [7.806, 5.887, 11.489], [8.186, 9.754, 10.597], [1.045, 3.868, 6.001], [2.452, 2.822, 9.897], [9.166, 0.664, 8.796], [3.33, 0.616, 7.356], [4.938, 7.411, 8.895], [6.317, 5.263, 11.393], [4.761, 0.127, 6.817], [5.536, 2.179, 12.643], [8.15, 6.0, 13.077], [5.347, 4.935, 7.476], [3.339, 0.938, 11.537], [4.253, 4.158, 8.385], [7.176, 8.97, 12.994], [7.31, 9.97, 7.032], [1.017, 6.572, 10.071], [8.932, 8.342, 10.388], [4.71, 5.647, 6.16], [8.659, 3.503, 10.111], [0.608, 2.029, 7.806], [0.932, 1.259, 5.296], [1.038, 0.622, 10.054], [3.703, 7.352, 7.838], [3.798, 4.753, 10.94], [5.804, 9.42, 7.1], [4.978, 2.443, 10.172], [9.644, 5.978, 13.881], [8.168, 1.87, 6.651], [10.47, 1.504, 9.199], [9.794, 10.191, 6.528], [7.874, 0.941, 12.685], [5.828, 0.049, 11.232], [2.212, 7.95, 12.185], [0.265, 6.257, 5.407], [1.03, 7.616, 7.48], [5.348, 8.243, 6.032], [2.071, 10.156, 6.95], [5.714, 8.797, 8.604], [7.937, 3.423, 7.024], [10.068, 2.72, 10.178], [8.584, 0.428, 7.274], [2.535, 1.202, 10.144], [3.886, 3.593, 9.828], [0.916, 7.315, 11.589], [6.418, 3.913, 6.847], [10.377, 4.962, 6.314], [2.784, 7.264, 5.422], [4.643, 7.192, 10.489], [-0.331, 8.378, 11.424], [8.9, 4.949, 10.768], [7.542, 3.566, 13.473], [0.256, 6.779, 8.645], [4.918, 1.356, 11.379], [7.76, 7.287, 10.756], [2.973, 2.084, 6.726], [9.496, 7.805, 8.96], [0.846, 8.879, 5.08], [0.259, 6.244, 12.691], [8.918, 4.305, 6.069], [7.179, 2.396, 12.49], [3.747, -0.242, 23.215], [10.367, 6.756, 21.752], [6.233, 1.506, 21.452], [8.892, 4.912, 19.028], [6.231, 5.005, 21.459], [4.767, 6.775, 19.69], [5.144, 1.658, 17.59], [7.496, 0.062, 18.887], [4.734, 4.975, 17.512], [2.586, 6.439, 18.253], [0.982, 8.504, 21.46], [7.604, 4.905, 17.22], [0.98, 5.006, 21.465], [0.71, 7.069, 17.996], [9.715, 8.446, 17.683], [2.454, 1.507, 22.844], [5.929, -0.397, 17.49], [8.996, 3.255, 23.22], [8.957, 1.511, 21.256], [7.949, 6.755, 18.959], [10.039, -0.284, 19.611], [3.71, 1.513, 21.26], [4.675, -0.284, 19.52], [10.367, 3.256, 21.749], [3.742, 1.675, 19.111], [10.038, 1.167, 17.444], [6.231, 5.055, 14.164], [8.996, 1.557, 19.127], [6.232, 8.505, 21.456], [1.378, 8.739, 16.304], [10.114, 3.276, 19.591], [3.708, 8.504, 21.263], [3.745, 3.255, 23.218], [8.954, 5.005, 21.264], [2.453, 5.004, 22.848], [3.67, 8.371, 19.103], [7.23, 8.553, 17.329], [8.454, 8.745, 19.178], [2.453, 8.504, 22.847], [0.852, -0.411, 17.718], [8.996, -0.242, 23.21], [8.994, 6.756, 23.222], [7.702, 8.504, 22.844], [10.421, 6.583, 19.694], [10.37, -0.244, 21.743], [6.555, 3.254, 23.27], [3.704, 5.005, 21.262], [7.704, 1.507, 22.84], [3.744, 6.755, 23.217], [5.12, -0.244, 21.746], [6.557, -0.242, 23.27], [1.304, 3.254, 23.276], [3.698, 5.004, 19.157], [7.702, 5.004, 22.847], [5.049, 3.341, 19.579], [6.059, 3.58, 17.542], [1.307, -0.243, 23.27], [1.304, 6.758, 23.28], [6.554, 6.756, 23.272], [4.433, 8.782, 17.317], [4.693, 5.964, 13.111], [6.198, 0.099, 15.614], [5.116, 3.255, 21.744], [8.956, 8.502, 21.262], [2.396, 0.819, 17.925], [1.722, 8.74, 18.973], [0.982, 1.508, 21.456], [5.117, 6.754, 21.746], [5.739, 3.666, 15.46], [8.098, 6.806, 16.713], [7.694, 3.068, 18.796], [2.561, 3.338, 18.96], [4.268, 1.597, 15.153], [1.389, 3.837, 12.992], [5.138, 8.854, 14.08], [9.991, 5.57, 17.398], [8.512, 9.91, 15.038], [8.773, 2.89, 15.618], [10.064, 4.513, 14.371], [9.393, 7.017, 15.081], [1.284, 3.134, 16.987], [3.363, 6.844, 15.796], [1.529, 9.681, 13.904], [6.629, 6.525, 15.322]]}, "run_times": ["melt and quench of 2 cells with the learned potential PET-MAD, 64 runs (156 atoms): 1,839 to 5,260 s each on 4 vCPUs (AMD EPYC, Intel Xeon).", "r²SCAN relaxation, 122 runs (156 atoms): 89 to 1,435 s each on 16 vCPUs (AMD EPYC, Intel Xeon).", "HSE06 single point, 4 runs (156 atoms): 441 to 870 s each on 16 vCPUs (AMD EPYC, Intel Xeon)."]}